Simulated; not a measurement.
{"formula": "NaInPo2", "space_group": "I4/mcm", "property": "refractive index and optical absorption", "method": {"name": "r²SCAN with spin–orbit coupling, by independent particles, with the shift that would give HSE06's gap without the coupling, and without excitons, local fields or phonons", "program": "dft", "known_error": "In our tests it missed 15 measured gaps of compounds of Tl, Pb or Bi by 0.4 eV on average, mostly too low, and eight refractive indices were 4% too high."}, "notes": ["Each transition is smeared by 0.1 eV, which limits how well an onset is placed.", "The remaining notes are on the crystal's structure and ground state.", "Nearly all the compounds of Po from which the hull is built are copies of like elements' compounds, so a missing competing phase is likelier than usual.", "The ground state's two gaps alone don't show whether spin–orbit coupling has inverted the bands.", "Without spin–orbit coupling, the gap in r²SCAN+rVV10 of a compound of Pb, Bi or Po can be far wider than the real one, as it is in PbTe and Bi₂Te₃.", "With spin–orbit coupling a gap in r²SCAN+rVV10 is usually too narrow, unless the bands are inverted, so it needn't be nearer the real one than the gap without."], "structure": {"cell": {"a": 8.48, "c": 7.331}, "sites": [["Na", "4a", 0, 0, 0.25], ["In", "4b", 0, 0.5, 0.25], ["Po", "8h", 0.1893, 0.6893, 0]], "relaxed_in": "r²SCAN+rVV10", "starting_structure": "a guess, made by putting other elements into another crystal's structure, with its cell estimated from like compounds, by learned potentials and a fit to DFT's volumes"}, "values": {"refractive_index_at_long_wavelengths": 3.52, "electronic_permittivity": 12.4, "refractive_index_at_589_nm": 3.28, "refractive_index_at_589_nm_by_polarisation": {"across c": 3.05, "along c": 3.72}, "birefringence_at_long_wavelengths": 0.636, "birefringence_at_589_nm": 0.671, "abbe_number": null, "onset_of_direct_absorption_at_1_per_μm_eV": 0.88, "onset_above_band_gap_eV": 0.46, "onset_of_direct_absorption_at_10_per_μm_eV": 1.49, "direct_absorption_at_589_nm_per_μm": 31, "efficiency_of_an_ideal_solar_cell_0.5_μm_thick_by_direct_absorption_percent": 8.0}, "ground_state": {"method": "r²SCAN+rVV10", "program": "dft", "energy_above_hull_meV_per_atom": 0, "magnetic_order": "none"}, "notes_on_the_results": {"notes": ["Every transition is moved up by 0.31 eV, which without the coupling would make the least direct gap 0.97 eV, as in HSE06. The coupling narrows r²SCAN's least direct gap by 0.18 eV, to 0.48 eV, which the shift makes 0.79 eV. It narrows r²SCAN's band gap by 0.36 eV, and the same change turns the 0.78 eV in HSE06 into 0.42 eV.", "Some polarisation reaches 1 per μm at 0.79 eV, and at 0.97 eV all of them do, a spread of 0.18 eV. By axis, it is first reached at 0.97 eV across c and 0.79 eV along c.", "Up to 8 eV, the mean ε₂, smoothed by 0.1 eV, has peaks of 13 at 1.8 eV, 12 at 2.8 eV and 11 at 3.8 eV.", "Light of 589 nm lies above the direct gap, so the index there is the real part of a complex one, which we haven't tested and which can change fast with the wavelength. The mean index doesn't rise from 656 nm to 486, where it is 3.68 and 3.49, so it has no Abbe number.", "Sunlight (AM1.5G) offers 66.8 mA/cm² above the band gap of 0.42 eV, of which a film 500 nm thick on a mirror, with no reflection at its front, absorbs 51.9 by direct transitions. With only the radiative loss of a perfect absorber with that gap, a film's efficiency would be 8.0%.", "Without the coupling, by the same functional and shift, absorption would reach 1 per μm at 1.47 eV, which is 0.69 eV above its band gap of 0.78 eV; the spread between polarisations would be 0.18 eV; at 589 nm the absorption would be 27 per μm and the index 4.42; a film's efficiency would be 13.6%.", "HSE06's own gap with the coupling is 0.29 eV, where this spectrum takes 0.42."]}, "run_times": {"this_property": ["r²SCAN single point, 2 runs (8 atoms): 4 s (32 k-points) and 9 s (192 k-points) on 4 vCPUs (AMD EPYC).", "r²SCAN single point with band energies, 3 runs (8 atoms, 5×5×5 k-mesh): from 6 s (bands at 8 k-points) to 14 s (bands at 59 k-points) on 4 vCPUs (AMD EPYC), summing to 29 s.", "HSE06 single point with band energies (8 atoms, 4×4×4 k-mesh, bands at 4 k-points): 66 s on 16 vCPUs (Intel Xeon).", "r²SCAN+SOC single point with band energies (8 atoms, 4×4×4 k-mesh, with a search for the band edges over many further k-points): 1.9 min on 16 vCPUs (Intel Xeon).", "r²SCAN+SOC ground state and band symmetries (8 atoms, 4×4×4 k-mesh): 39 s on 16 vCPUs (Intel Xeon).", "r²SCAN+SOC single point with independent-particle optics (8 atoms, 192 k-points, 5,184-point k-mesh for the optics, 92 empty bands): 14 min on 32 vCPUs (AMD EPYC).", "r²SCAN single point with independent-particle optics (8 atoms, 192 k-points, 5,184-point k-mesh for the optics, 46 empty bands): 2.1 min on 16 vCPUs (Intel Xeon).", "r²SCAN single point with independent-particle optics (8 atoms, 5×5×5 k-mesh, 46 empty bands, k·p interpolation between the k-points): 4.5 min on 4 vCPUs (Intel Xeon).", "Together these used 9.6 vCPU-hours."]}}